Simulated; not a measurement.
{"formula": "Nb5W5Mo2", "space_group": "C2/m", "property": "Bader charges", "method": {"name": "r²SCAN, with Bader's analysis of the density", "program": "our DFT code", "known_error": "In our tests on over 100 crystals, our DFT code's and VASP's mean charges of an element differed by 0.01 e in the median, and by about 0.3 e at most, in perchlorates, where our DFT code's match a calculation with all the electrons."}, "notes": ["Sites are numbered by element in the order of the structure's list, and are given only where an element's atoms differ by 0.05 e or more.", "A Bader charge is not an oxidation state: in a salt it's usually smaller, and in an alloy it also counts how the atoms share the space.", "Our own script averages the atoms' charges, and gives any maximum of the density on a bond between two like atoms of a non-metal or metalloid to those atoms.", "Electrons between the atoms, as in an electride, count as an atom's unless the density has a maximum there.", "The values leave out spin–orbit coupling."], "structure": {"cell": {"a": 9.66, "b": 4.546, "c": 9.614, "beta": 109.34}, "sites": [["Nb", "2a", 0, 0, 0], ["Nb", "4i", 0.1639, 0, 0.5001], ["Nb", "4i", 0.2526, 0, 0.2487], ["W", "2d", 0, 0.5, 0.5], ["W", "4i", 0.3317, 0, 0.9966], ["W", "4i", 0.421, 0, 0.7523], ["Mo", "4i", 0.0837, 0, 0.7533]], "relaxed_in": "r²SCAN", "starting_structure": "a calculated one from the Alexandria database"}, "values": {"mean_charges_e": {"Nb": 0.59, "W": -0.51, "Mo": -0.21}, "charges_of_unlike_sites_e": {"Nb1": 0.67, "Nb2": 0.54, "Nb3": 0.61, "W1": -0.71, "W2": -0.39, "W3": -0.52}, "mean_basin_volumes_Å3": {"Nb": 14.7, "W": 18.5, "Mo": 16.6}}, "ground_state": {"method": "r²SCAN", "program": "our DFT code", "energy_above_hull_meV_per_atom": 11, "magnetic_order": "none"}, "run_times": {"this_property": ["Our DFT code, r²SCAN single point with Bader charges (12 atoms, 540 k-points): 30 s on 16 vCPUs (AMD EPYC)."]}}